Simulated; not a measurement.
{"formula": "Nb3VSn2C2", "space_group": "P3m1", "property": "surface energy and work function", "of": {"face": "(0 0 0 1)", "terminations": ["V, with C at 0.91 Å beneath it as cut", "Sn, with Nb at 2.34 Å, C at 3.49 Å, Nb at 4.64 Å, Sn at 6.96 Å and Nb at 9.29 Å beneath it as cut"]}, "method": {"name": "r²SCAN on a slab", "program": "dft", "known_error": "In our r²SCAN tests, work functions were 0.2 eV too low on average and up to 0.7 (37 faces of 16 crystals), and five elements' mean surface energies within 21% of measurement; compounds' are untested."}, "notes": ["The surface stress is rough: in our test on one face of a metal, it went from 0.8 to 1.9 N/m with the mesh and the thickness.", "The cut breaks 33.1 V–Sn (2.87 Å) bonds per nm², for the two new faces together.", "The slab's two sides differ, so its energy and stress are their means, and any pair of numbers is in the order of the terminations.", "The slab is bare and stoichiometric. A learned potential (PET-OMat) chose its cut and starting positions, from which r²SCAN relaxed it, with its middle held. A reconstruction may have been missed, and no other thickness was tried.", "The values leave out spin–orbit coupling.", "The remaining notes are on the crystal's structure and ground state.", "r²SCAN puts grey tin, the reference for Sn, about 0.1 eV per atom too far below white tin, the metal (against the real difference in Mehl et al., arXiv:2010.07168). So a metal's formation energy can be about 0.1 eV too high for each Sn atom, as our fit to measured intermetallics also finds, with a wide scatter. That changes its energy above the hull only where elemental Sn is a competing phase."], "structure": {"cell": {"a": 3.234, "c": 13.538}, "sites": [["Nb", "1a", 0, 0, 0], ["Nb", "1a", 0, 0, 0.344], ["Nb", "1b", "1/3", "2/3", 0.514], ["V", "1b", "1/3", "2/3", 0.8476], ["Sn", "1a", 0, 0, 0.6866], ["Sn", "1b", "1/3", "2/3", 0.1725], ["C", "1c", "2/3", "1/3", 0.4291], ["C", "1c", "2/3", "1/3", 0.9149]], "relaxed_in": "r²SCAN", "starting_structure": "a calculated one from the Open Quantum Materials Database", "slab": {"atoms": 8, "thickness_A": 13.5, "surface_cell": {"a": 3.23, "b": 3.23, "gamma": 120.0}}}, "values": {"mean_surface_energy_J_per_m2": 1.73, "work_function_eV": [4.42, 5.0], "mean_tensile_surface_stress_averaged_over_directions_N_per_m": 2.5, "outer_atoms_move_out_from_slab_middle_A": [{"V": -0.05}, {"Sn": 0.18}]}, "ground_state": {"method": "r²SCAN", "program": "dft", "energy_above_hull_meV_per_atom": 22, "magnetic_order": "none"}, "notes_on_the_results": {"notes": ["Another cut of this face gives 1.74 J/m², as the mean of its two sides."]}, "run_times": {"this_property": ["The learned potential PET-OMat, first guess at the structure, which DFT may not use (8 atoms): 7 s on 4 vCPUs (AMD EPYC).", "The learned potential PET-OMat, screening and relaxations of candidate slabs, 3 runs (at most 112 atoms): from 63 s (1 face) to 4.0 min (14 faces) on 16 vCPUs (AMD EPYC), summing to 6.4 min.", "r²SCAN relaxation in a fixed cell, 2 runs (8 atoms, 144 k-points, cell with vacuum, 4 steps): 27 to 29 s each on 4 vCPUs (Intel Xeon).", "r²SCAN relaxation in a fixed cell, 2 runs (32 atoms, 36 k-points, cell with vacuum): 50 s (5 steps) and 1.7 min (7 steps) on 16 vCPUs (AMD EPYC).", "r²SCAN single point, 5 runs (8 atoms): from 24 s (289 k-points, cell with vacuum) to 3.8 min (1,632 k-points) on 4 vCPUs (Intel Xeon), summing to 9.2 min.", "r²SCAN single point, 2 runs (32 atoms, 68 k-points, cell with vacuum): 42 to 65 s each on 16 vCPUs (AMD EPYC).", "Together these used 3.6 vCPU-hours.", "These runs were for 4 cuts of its faces together."]}}